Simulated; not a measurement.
{"formula": "GeAs4Se8", "space_group": "F-43m", "property": "dielectric response", "method": {"name": "r²SCAN perturbation theory for the field, and r²SCAN+rVV10 finite displacements for the vibrations, at 0 K", "program": "dft", "known_error": "In our tests against measurements, in r²SCAN, electronic permittivities of main-group and closed-shell compounds were typically 4% too high (65 crystals), and static ones from 20 to 40 were 16% off (20, mostly measured at room temperature)."}, "notes": ["In our tests on crystals that have gaps under 1.5 eV and no Pb or Bi, the electronic permittivity was up to 40% off.", "The indices and the reflectance, at normal incidence, hold well below the gap and above the vibrations, and the polarisability is by Clausius and Mossotti's relation.", "Tensors have x along a and y in the plane of a and b, and a Born tensor is that of the atom at its site's listed position, with a row for each direction of the field. An element's sites are numbered in the structure's order.", "The listed frequencies are harmonic, at Γ and transverse, with each degenerate set given once. Stability away from Γ wasn't calculated.", "The static permittivity is for a cell that keeps its shape, so it leaves out any part from a piezoelectric strain."], "caution": "Some of these results are doubtful; see the notes after them.", "structure": {"cell": {"a": 10.975}, "sites": [["Ge", "4a", 0, 0, 0], ["As", "16e", 0.3858, 0.3858, 0.3858], ["Se", "16e", 0.1243, 0.1243, 0.1243], ["Se", "16e", 0.6191, 0.6191, 0.6191]], "relaxed_in": "r²SCAN+rVV10", "starting_structure": "a calculated one from the Open Quantum Materials Database"}, "values": {"static_permittivity": 29.5, "electronic_permittivity": 13.8, "ionic_permittivity": 15.6, "refractive_index": 3.72, "principal_refractive_indices": [3.718, 3.718, 3.718], "birefringence": 0.0, "reflectance_below_the_gap": 0.332, "electronic_polarisability_Å3_per_formula_unit": 63.9, "static_permittivity_tensor": [[29.5, 0, 0], [0, 29.5, 0], [0, 0, 29.5]], "electronic_permittivity_tensor": [[13.8, 0, 0], [0, 13.8, 0], [0, 0, 13.8]], "born_charges_e": [{"site": "Ge", "mean": 2.27}, {"site": "As", "mean": 4.19, "tensor": [[4.19, 1.25, 1.25], [1.25, 4.19, 1.25], [1.25, 1.25, 4.19]]}, {"site": "Se1", "mean": -2.75, "tensor": [[-2.75, -0.45, -0.45], [-0.45, -2.75, -0.45], [-0.45, -0.45, -2.75]]}, {"site": "Se2", "mean": -2.0, "tensor": [[-2.0, 0.5, 0.5], [0.5, -2.0, 0.5], [0.5, 0.5, -2.0]]}], "infrared_active_frequencies_cm-1": [81, 102, 147, 168, 240, 262], "permittivity_that_each_adds": [8.13, 2.0, 0.68, 3.57, 0.65, 0.61], "other_optical_frequencies_cm-1": [52, 81, 85, 105, 141, 142, 163, 217, 226], "highest_polar_longitudinal_frequency_cm-1": 272}, "ground_state": {"method": "r²SCAN+rVV10", "program": "dft", "energy_above_hull_meV_per_atom": 47, "magnetic_order": "none"}, "notes_on_the_results": {"notes": ["The least direct gap is only 1.14 eV in r²SCAN, whose gaps are usually too narrow, so the electronic permittivity and the figures that follow from it may be too large. In our tests r²SCAN's ε∞ was 7% above measurement in GaAs, but 29% in Cu₂O, whose band edge has d states.", "Of the 15.6 that the ions add to the mean permittivity, 8.13 comes from the vibration at 81 cm⁻¹ (kinetic energy 38% As, 37% Se and 25% Ge), 3.57 from that at 168 cm⁻¹ (66% Se and 34% As) and 2.00 from that at 102 cm⁻¹ (85% Se and 15% As). The polar vibrations' mean frequency, weighted by what each adds and taken over inverse squares, is 98 cm⁻¹.", "The lowest optical vibration's kinetic energy is 76% As and 24% Se, and the highest one's 55% Ge and 38% Se.", "The remaining notes are on the crystal's structure and ground state.", "At its size, the gap in r²SCAN+rVV10 is typically 20 to 40% too narrow, by our tests, and can be under half the real one."]}, "run_times": {"this_property": ["r²SCAN+rVV10 finite-difference Γ-point phonons with their ground state (13 atoms, 4×4×4 k-mesh): 44 s on 16 vCPUs (AMD EPYC).", "r²SCAN DFPT permittivity and Born charges with their ground state (13 atoms, 4×4×4 k-mesh, 6×6×6 k-mesh for the density and further k-points of its own for the field's response): 45 s on 16 vCPUs (AMD EPYC).", "Together these used 24 vCPU-minutes."]}}